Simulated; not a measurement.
{"formula": "Y7CoCl12", "space_group": "R-3", "property": "electric field gradients and quadrupole couplings", "method": {"name": "r²SCAN+rVV10", "program": "dft", "known_error": "In our tests on 74 crystals, 83 quadrupole couplings of various elements lay typically 10% from the measured ones, and within 25% four times in five, though small ones can be far off."}, "notes": ["The gradients are for atoms at rest. Vzz is the tensor's principal value of largest size. A coupling is the size of eQVzz/h, for the isotope's tabulated quadrupole moment Q (Stone, IAEA, INDC(NDS)-0833, 2021). A site's number counts its element's sites in the structure's order."], "caution": "Some of these results are doubtful; see the notes after them.", "structure": {"cell": {"a": 13.854, "c": 9.792}, "sites": [["Y", "3a", 0, 0, 0], ["Y", "18f", 0.0417, 0.1681, 0.3529], ["Co", "3b", 0, 0, 0.5], ["Cl", "18f", 0.0185, 0.5845, 0.1577], ["Cl", "18f", 0.045, 0.1725, 0.8409]], "relaxed_in": "r²SCAN+rVV10", "starting_structure": "a guess, made by putting other elements into another crystal's structure, and relaxing or resizing it with learned potentials"}, "values": {"sites": {"Y1": {"Vzz_1e21_V_per_m2": -0.63, "asymmetry": 0.0}, "Y2": {"Vzz_1e21_V_per_m2": -9.81, "asymmetry": 0.23}, "Co": {"Vzz_1e21_V_per_m2": -0.38, "asymmetry": 0.0, "isotope": "59Co", "quadrupole_coupling_size_MHz": 3.89, "highest_NQR_line_MHz": 0.833}, "Cl1": {"Vzz_1e21_V_per_m2": -4.14, "asymmetry": 0.97, "Vzz_axis": "at 87° to its shortest bond (to Y)", "isotope": "35Cl", "quadrupole_coupling_size_MHz": 8.17, "highest_NQR_line_MHz": 4.68}, "Cl2": {"Vzz_1e21_V_per_m2": 1.91, "asymmetry": 0.31, "Vzz_axis": "towards a neighbouring Y", "isotope": "35Cl", "quadrupole_coupling_size_MHz": 3.77, "highest_NQR_line_MHz": 1.91}}}, "ground_state": {"method": "r²SCAN+rVV10", "program": "dft", "energy_above_hull_meV_per_atom": 8, "magnetic_order": "none"}, "notes_on_the_results": {"notes": ["By Löwdin's projections, Cl1's p orbital along the axis of Vzz holds 1.88 electrons, and the two across it 1.80 each on average; Cl2's p orbital along the axis of Vzz holds 1.79 electrons, and the two across it 1.82 each on average. These counts move charge from anions to cations, so they compare only between sites with like neighbours, and to about 0.03 electron. In our tests an imbalance of under 0.2 electron followed the gradient poorly.", "Where the asymmetry is near 1, Vzz's sign and axis say little.", "The remaining notes are on the crystal's structure and ground state.", "In r²SCAN+rVV10, a gap as narrow as this crystal's is often half the real one, or less."]}, "run_times": {"this_property": ["r²SCAN+rVV10 single point with electric field gradients (20 atoms, 100 k-points): 10 s on 16 vCPUs (AMD EPYC).", "r²SCAN+rVV10 single point (20 atoms, 100 k-points): 20 s on 16 vCPUs (AMD EPYC).", "Together these used 8.0 vCPU-minutes."]}}